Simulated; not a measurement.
{"series": "Fe in place of B at the dislocations of BAs", "what_changes": "the dislocation", "about": "These values are gathered from the members' own records, and the series may have further members that aren't given here. A pair of members is compared in the methods that have both. The methods disagree on it if two put it in opposite orders, each by more than any stated margin, and it's otherwise too close to tell if one is within that margin. Signs are counted likewise. A percentage is null where the mean size is within the margin. Agreement between methods doesn't show that they're right.", "quantities": [{"quantity": "the binding energy at the best place found, with the Fermi level at mid-gap unless a note says otherwise, in eV (positive for attraction)", "methods_and_checks": ["Plane-wave PAW DFT, on periodic arrays of dislocations 1 to 4 nm apart. r²SCAN relaxed the structures, and the other methods are single points. This kind of calculation missed its small check against measurements. In Si, r²SCAN binds neutral O 44% and neutral B 90% more strongly than measured, and neutral Au 53% more weakly, though measurements average over sites. A weaker check of sites, mostly against images of nitride alloys, passed with 9 of 10: in eight cases in GaN, AlN and diamond (four from one experiment) r²SCAN puts the solute on the observed side of the core, as its size alone would, and in GaN it picks the dislocation that gathers more Al, but not the one that gathers more Mg. Binding energies in other hosts, and the charge levels, are unchecked."], "members": [{"member": "90° Shockley partial (As core; double period)", "note": "Its charge is −2 at the core and 0 in the perfect crystal. Its Fermi level is 15% of the way up the gap. The main value in HSE06 and the dielectric-dependent r²SCAN hybrid is for another structure in the perfect crystal, which was relaxed with 5 μB, while r²SCAN's has 1. Its record lists other doubts."}, {"member": "90° Shockley partial (B core; double period)", "note": "Its charge is 0 at the core and −1 in the perfect crystal. In r²SCAN the clean cell would itself take up charge at that Fermi level, so the neutral line isn't the true reference there.", "r²SCAN": 1.36, "HSE06": 1.27, "dielectric-dependent r²SCAN hybrid": 1.28}, {"member": "30° Shockley partial (As core)", "note": "Its charge is −2 at the core and −1 in the perfect crystal. In r²SCAN the clean cell would itself take up charge at that Fermi level, so the neutral line isn't the true reference there. Its record lists other doubts.", "r²SCAN": 1.68, "HSE06": 1.39, "dielectric-dependent r²SCAN hybrid": 1.54}, {"member": "30° Shockley partial (B core)", "note": "Its charge is 0 at the core and −1 in the perfect crystal. In r²SCAN the clean cell would itself take up charge at that Fermi level, so the neutral line isn't the true reference there. Its record lists other doubts.", "r²SCAN": 1.12, "HSE06": 0.98, "dielectric-dependent r²SCAN hybrid": 1.02}]}]}